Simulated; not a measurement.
{"formula": "Sr5In", "space_group": "Cmmm", "property": "plasma frequency and Fermi velocity", "method": {"name": "r²SCAN", "program": "The DFT code and BoltzTraP2 26.3.1", "known_error": "In our tests on 28 metals, its plasma frequencies missed the measured ones by 13% in the median and were mostly too high, most of all in the magnets Fe and FeSn, at 1.7 and 2.6 times the measured."}, "notes": ["BoltzTraP2 interpolated the bands from 1204 irreducible k-points. The sums over the Fermi surface are at 300 K, without spin–orbit coupling. The plasma frequency is Drude's, unscreened. All electrons are taken to have one mean free path λ, which isn't calculated. Correlations that make electrons heavier are left out.", "These are the figures of the magnetic order that is given, and can change much with that order."], "caution": "The crystal's structure or ground state is in some doubt; see the notes after the results.", "structure": {"cell": {"a": 5.73, "b": 16.19, "c": 5.862}, "sites": [["Sr", "2a", 0, 0, 0], ["Sr", "4i", 0, 0.3459, 0], ["Sr", "4j", 0, 0.1469, 0.5], ["In", "2c", 0.5, 0, 0.5]], "relaxed_in": "r²SCAN", "starting_structure": "a calculated one from the Alexandria database"}, "values": {"plasma_frequency_eV": 1.75, "rms_fermi_velocity_1e5_m_per_s": 3.28, "resistivity_times_mean_free_path_1e-16_ohm_m2": 57.7, "lowest_plasma_frequency_eV": 1.59, "highest_plasma_frequency_eV": 1.93, "resistivity_times_mean_free_path_along_best_axis_1e-16_ohm_m2": 44.5, "resistivity_times_mean_free_path_along_worst_axis_1e-16_ohm_m2": 78.0}, "ground_state": {"method": "r²SCAN", "program": "dft", "energy_above_hull_meV_per_atom": 93, "magnetic_order": "antiferromagnetic"}, "notes_on_the_results": {"notes": ["The plasma frequency is 1.93 eV along b, 1.70 along a and 1.59 along c, with a root mean square of 1.75. On their own k-mesh, these sums have 0.49 states per eV and atom at the Fermi level.", "The resistivity times λ is 44.5 × 10⁻¹⁶ Ω m² along b, 60.0 along a and 78.0 along c, with a harmonic mean of 57.7.", "The remaining notes are on the crystal's structure and ground state.", "Another structure of this formula, one from Alexandria in space group C2/m, lies 49 meV per atom below the crystal.", "Only some starts reach its moments, and DFT often gives such a metal moments that the real one lacks, so this one's may not be real."]}, "run_times": {"this_property": ["r²SCAN single point with band energies, 10 runs (12 atoms, 210 k-points, spin-polarised): from 34 s (bands at 82 k-points) to 3.1 min (bands at 504 k-points) on 16 vCPUs, summing to 18 min.", "BoltzTraP2, band interpolation and Boltzmann transport, 5 runs (12 atoms, 22 bands): from 4 s (38 irreducible k-points) to 9 s (1,204 irreducible k-points) on 4 vCPUs (AMD EPYC), summing to 31 s.", "Together these used 4.8 vCPU-hours."]}}